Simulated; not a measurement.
{"formula": "P4S5", "space_group": "P2_1", "property": "orbital make-up of the electronic states", "method": {"name": "r²SCAN+rVV10, with Löwdin's projections of the states", "program": "our DFT code", "known_error": "In our tests on 61 crystals, our DFT code and VASP agreed within 0.05 eV on a centre and 1 point on a share nine times in ten, but another choice of orbitals often changes a share by 10 to 60% of itself, and typically moves a centre by 0.1 eV, or by 0.3 for an early metal's d and 0.7 for a metal's p."}, "notes": ["Our DFT code projects the states on free atoms' orbitals, made orthogonal by Löwdin's method, and our own script averages over energy, so counts and shares are approximate.", "A shell's centre is the mean energy of the middle 80% of its filled states, over all its element's atoms, and its marks are the means around their 10% and 90% points. Its count includes its share of the bonds, so a formally empty shell has one too.", "Energies are from the valence-band top, and states are counted down to −17 eV. A shell may have gaps between its marks, so its centre is a mean and needn't be a level. Weight in a distant band can pull a mark far out, and the centre too.", "The shares of the highest filled and the lowest empty state are means over any states that are degenerate with them. Those within 0.3 eV can differ, since a flatter band nearby can outweigh that state.", "The rest of the states lies in shells that aren't named, such as most elements' outer s, or in no orbital, as between the atoms.", "The remaining notes are on the crystal's structure and ground state.", "In a crystal of molecules, the gap in r²SCAN+rVV10 was typically 35 to 45% narrower than by G₀W₀ in our tests."], "values": {"filled_shells": {"P 3p": {"electrons_per_atom": 3.0, "centre_eV": null, "lower_mark_eV": null, "upper_mark_eV": -0.8}, "S 3p": {"electrons_per_atom": 4.4, "centre_eV": -2.72, "lower_mark_eV": -7.3, "upper_mark_eV": -0.4}}, "shares_within_0.3_eV_of_the_valence_band_top_percent": {"S 3p": 65, "P 3p": 28, "the rest": 7}, "shares_within_0.3_eV_of_the_conduction_band_bottom_percent": {"P 3p": 37, "S 3p": 34, "the rest": 29}, "shares_of_the_highest_filled_state_percent": {"S 3p": 64, "P 3p": 29, "the rest": 7}, "shares_of_the_lowest_empty_state_percent": {"P 3p": 36, "S 3p": 34, "the rest": 31}}, "structure": {"cell": {"a": 6.353, "b": 10.89, "c": 6.65, "beta": 111.35}, "sites": [["P", "2a", 0.0244, 0, 0.4504], ["P", "2a", 0.0423, 0.8927, 0.0006], ["P", "2a", 0.1827, 0.262, 0.9022], ["P", "2a", 0.2563, 0.5184, 0.0784], ["S", "2a", 0.1304, 0.3246, 0.5843], ["S", "2a", 0.2221, 0.6074, 0.7878], ["S", "2a", 0.2561, 0.9684, 0.2877], ["S", "2a", 0.3522, 0.6398, 0.3081], ["S", "2a", 0.4659, 0.3639, 0.127]], "relaxed_in": "r²SCAN+rVV10", "starting_structure": "a calculated one from the Materials Project"}, "ground_state": {"method": "r²SCAN+rVV10", "program": "our DFT code", "energy_above_hull_meV_per_atom": 8, "magnetic_order": "none"}, "notes_on_the_results": {"notes": ["Part of P 3p lies far down, among the s bands, which pull its lower mark down to −12.6 eV, and can pull its centre too, which comes out at −4.61 eV, so neither is given as a value."]}, "run_times": {"this_property": ["Our DFT code, r²SCAN+rVV10 single point with density of states (18 atoms, 60 k-points, 450-point k-mesh for the density of states): 52 s on 16 vCPUs (AMD EPYC)."]}}